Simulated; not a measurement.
{"formula": "TaMnFe", "space_group": "Imma", "property": "Bader charges", "method": {"name": "r²SCAN, with Bader's analysis of the density", "program": "our DFT code", "known_error": "In our tests on over 100 crystals, our DFT code's and VASP's mean charges of an element differed by 0.01 e in the median, and by about 0.3 e at most, in perchlorates, where our DFT code's match a calculation with all the electrons."}, "notes": ["A Bader charge is not an oxidation state: in a salt it's usually smaller, and in an alloy it also counts how the atoms share the space.", "Our own script averages the atoms' charges, and gives any maximum of the density on a bond between two like atoms of a non-metal or metalloid to those atoms.", "Electrons between the atoms, as in an electride, count as an atom's unless the density has a maximum there.", "The values leave out spin–orbit coupling.", "The remaining notes are on the crystal's structure and ground state.", "r²SCAN puts the magnetic metals Cr, Fe and Co too low in energy beside many of their compounds, so one that has been made can seem unstable, most of all where that element is among its competing phases.", "r²SCAN can give a metal moments that are too large, or that the real one lacks, and can choose the wrong order."], "values": {"mean_charges_e": {"Ta": 0.81, "Mn": -0.27, "Fe": -0.55}, "mean_basin_volumes_Å3": {"Ta": 15.4, "Mn": 12.4, "Fe": 12.9}}, "structure": {"cell": {"a": 4.939, "b": 4.801, "c": 6.871}, "sites": [["Ta", "4e", 0, 0.25, 0.6262], ["Mn", "4c", 0.25, 0.25, 0.25], ["Fe", "4a", 0, 0, 0]], "relaxed_in": "r²SCAN", "starting_structure": "a calculated one from the Alexandria database"}, "ground_state": {"method": "r²SCAN", "program": "our DFT code", "energy_above_hull_meV_per_atom": 30, "magnetic_order": "ferromagnetic"}, "run_times": {"this_property": ["Our DFT code, r²SCAN single point with Bader charges (6 atoms, 10×10×10 k-mesh, spin-polarised): 89 s on 4 vCPUs (AMD EPYC)."]}}